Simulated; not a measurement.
{"formula": "MnFe3As4", "space_group": "Pm", "property": "plasma frequency and Fermi velocity", "method": {"name": "r²SCAN", "program": "The DFT code and BoltzTraP2 26.3.1", "known_error": "In our tests on 28 metals, its plasma frequencies missed the measured ones by 13% in the median and were mostly too high, most of all in the magnets Fe and FeSn, at 1.7 and 2.6 times the measured."}, "notes": ["BoltzTraP2 interpolated the bands from 1264 irreducible k-points. The sums over the Fermi surface are at 300 K, without spin–orbit coupling. The plasma frequency is Drude's, unscreened. All electrons are taken to have one mean free path λ, which isn't calculated. Correlations that make electrons heavier are left out.", "These are the figures of the magnetic order that is given, and can change much with that order.", "The remaining notes are on the crystal's structure and ground state.", "r²SCAN puts the magnetic metals Cr, Fe and Co too low in energy beside many of their compounds, so one that has been made can seem unstable, most of all where that element is among its competing phases.", "r²SCAN can give a metal moments that are too large, or that the real one lacks, and can choose the wrong order."], "values": {"plasma_frequency_eV": 1.72, "rms_fermi_velocity_1e5_m_per_s": 2.44, "resistivity_times_mean_free_path_1e-16_ohm_m2": 43.3, "lowest_plasma_frequency_eV": 1.34, "highest_plasma_frequency_eV": 1.89, "resistivity_times_mean_free_path_along_best_axis_1e-16_ohm_m2": 35.3, "resistivity_times_mean_free_path_along_worst_axis_1e-16_ohm_m2": 69.0, "spin_polarisation_of_current_percent": -67}, "structure": {"cell": {"a": 5.574, "b": 3.417, "c": 6.176, "beta": 89.96}, "sites": [["Mn", "1a", 0, 0, 0], ["Fe", "1a", 0.4981, 0, 0.9134], ["Fe", "1b", 0.4858, 0.5, 0.4984], ["Fe", "1b", 0.987, 0.5, 0.4144], ["As", "1a", 0.2046, 0, 0.6279], ["As", "1a", 0.6996, 0, 0.2873], ["As", "1b", 0.2899, 0.5, 0.1359], ["As", "1b", 0.7773, 0.5, 0.7778]], "relaxed_in": "r²SCAN", "starting_structure": "a guess, made by putting other elements into another crystal's structure, and relaxing or resizing it with learned potentials"}, "ground_state": {"method": "r²SCAN", "program": "dft", "energy_above_hull_meV_per_atom": 38, "magnetic_order": "ferrimagnetic"}, "notes_on_the_results": {"notes": ["The plasma frequency is 1.89 eV along b, 1.88 at 19° from a and 1.34 at 19° from the normal to the ab plane, with a root mean square of 1.72.", "The resistivity times λ is 35.3 × 10⁻¹⁶ Ω m² along b, 37.8 at 16° from a and 69.0 at 16° from the normal to the ab plane, with a harmonic mean of 43.3.", "The mean plasma frequency is 0.70 eV for the majority spin and 1.57 eV for the minority spin, which add in squares. In these sums the two spins have 0.03 and 0.24 states per eV and atom, with root-mean-square velocities of 2.85 and 2.38 × 10⁵ m/s. With one relaxation time, the current's spin polarisation is 67%, in favour of the minority spin."]}, "run_times": {"this_property": ["r²SCAN single point with band energies, 6 runs (8 atoms, 720 k-points, spin-polarised): from 32 s (bands at 171 k-points) to 76 s (bands at 632 k-points) on 16 vCPUs (AMD EPYC), summing to 5.0 min.", "BoltzTraP2, band interpolation and Boltzmann transport, 3 runs (8 atoms, 10 bands): from 4 s (171 irreducible k-points) to 9 s (1,264 irreducible k-points) on 4 vCPUs (Intel Xeon), summing to 18 s.", "Together these used 82 vCPU-minutes."]}}